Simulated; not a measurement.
{"title": "A matched pair for the selective deposition of Ru: Ru(tmm)(CO)₃, with NMe₃ as the inhibitor, on Ru(0001) and on SiOCH", "precursor": "Ru(tmm)(CO)₃ [tricarbonyl(trimethylenemethane)ruthenium]", "inhibitor": "NMe₃ [trimethylamine]", "co-reactant": "H₂ [hydrogen]", "series": ["Selective deposition: Ru(tmm)(CO)₃ [tricarbonyl(trimethylenemethane)ruthenium], after each inhibitor, on two surfaces. The first is bare Ru(0001), and the second is methylated amorphous SiO₂ (a model of SiOCH), with 2.8 Si–CH₃ and 1.4 OH per nm²"], "method": "Plane-wave PAW DFT, on periodic slabs. Learned potentials quenched any glass and proposed the poses and paths, and r²SCAN+rVV10 refined the lowest, so it gives the structures, bond lengths and charges. The other functionals' energies are single points on those structures, with hybrids only where the slab has a gap. A lower pose or path may exist, and only a few sorts of first reaction were searched. On a layer those were up to three sorts at what is left of the surface, and one attack on the inhibitor.", "known_errors": "Such calculations failed our test of whether they predict a measured selectivity. A kinetic rule, which we fixed beforehand, turned their energies into a call of growth on one surface, on the other, or with no selectivity. It was right for 22 of 50 published cases (44%), where always saying “no selectivity” is right for 25. Of the 25 selective cases it got 6 and had 3 backwards, and it called 9 of the other 25 selective. Where all the functionals agreed it was right for 19 of 38. On 24 further cases it got 11, as does that same guess. This tests the slabs, the energies and that rule together, and says nothing of any one energy's accuracy. The simpler comparisons of rates that are given here weren't tested themselves, and neither they nor the methods' agreement should be read as a forecast of whether or where a film grows. Each surface is one small, ideal patch, which is taken to stay as it is. A rate is that of the most reactive site that was found, however scarce, so a face with few such sites can seem as reactive as one with many. Steps, grain boundaries, dirt, later reactions, the precursor's decomposition in the gas and the growth of nuclei are left out, so a ratio of first steps' rates isn't a film's selectivity. This method's transition states missed our check against measurements: r²SCAN+rVV10 put 18 of 19, mostly of small molecules on silicon and metals, lower against the gas than experiments do, and was off by 0.38 eV on average (76% of their mean size, or 3.7 decades in a rate at 250 °C), and rev-vdW-DF2 by 0.30 eV (59%). A second check judged r²SCAN+rVV10's mean errors by pass marks that we fixed beforehand. Its measurements are mostly of small molecules, and its desorptions mostly of weakly bound ones, near 200 K. The 55 free-energy barriers to desorption from metals were 22% off, mostly too high, which passes, but is no better than guessing one value for all (rev-vdW-DF2 was 30% off, mostly too low, and misses). Without Au and Ag r²SCAN+rVV10's error is 32%, which would miss. The 31 on bare oxides and graphite were 18% off, which passes (rev-vdW-DF2 was 29% off, and misses). The 20 prefactors of desorption were 1.5 decades off, mostly too high, which only just passes, but is no better than guessing one value for all. The 16 free-energy barriers to a first reaction on metals were 26% off, mostly too low, which misses (rev-vdW-DF2 was 26% off, mostly too low, and misses). The 14 free-energy barriers to a layer's decomposition on metals were 51% off, mostly too high, which misses, and is no better than guessing one value for all (rev-vdW-DF2 was 50% off, and misses). The worst was four times too high, in a perfect layer that left its fragments no free site, and 3 more layers gave no value. The 10 chances that a precursor reacts at a collision were 4.2 decades off, too high in 8, which misses, and is no better than guessing one value for all (rev-vdW-DF2 was 4.0 decades off, too high in 8, and misses). About half of those references are our estimates from the dose that saturates a face, whereas the calculation is for its best site. The 12 chances that H₂ or CH₄ reacts at a collision with a metal were 1.6 decades off, too high in 12, which passes (rev-vdW-DF2 was 1.0 decades off, too high in 10, and passes). The 43 full layers' densities were 27% off, which misses. On metals the outcome was right for 42 of 43 molecules that react on heating, and 18 of 27 that leave whole, which misses. Another 5 of its slowest cases hadn't ended. No rate was checked for a precursor of Mo, Ru or Hf, on a native oxide, or for any precursor on a layer. The SiOCH slab may not be in its lowest form. ", "definitions": "Energies are electronic ones, in eV, with no zero-point term. A binding energy, a top and a reaction energy count from the surface and the molecule apart, and are negative where they lie lower. A reaction's top is its highest saddle, or what stands in for one, and its products may lie higher still. Its barrier is that top above the whole molecule's bound state, as it's given. No barrier was searched between that state and the gas or a path's start, so the desorption barrier is taken as the binding's size. A reaction's values are those of the site where its path was followed, and its product may lie lower at another. A table of the fastest reaction's rates takes each method's own fastest at each temperature. But on a layer each reaction's way in from the gas was followed too, and gives the top where it's the harder step. A layer's loss counts from the intact layer, with any co-reactant apart. It's that of one of the better-held molecules, so a weaker one may go sooner, and the last ones later. A method that has no value for it is given r²SCAN+rVV10's in the fates. Those and the uptakes are a freshly dosed layer's, before any co-reactant. A star marks what is bound to the surface, and ·H a molecule or ligand that has taken up a hydrogen.", "rates": {"about": "Rates are by transition-state theory, from each named method's energies on r²SCAN+rVV10's structures, with a value for each temperature. The spread is the range of the methods' logarithms. rev-vdW-DF2 and optB88-vdW are close kin, so their agreement shows little. Gases are ideal, with their translation, rigid rotation, symmetry number and spin. Calculated vibrations are r²SCAN+rVV10's harmonic ones, of the whole molecule and of the surface's light atoms that it engages. A small imaginary one counts as real, and any under 50 cm⁻¹ is raised to that. Estimated vibrations come from a rule of ours, which turns a gas's rigid motions into soft vibrations and is fitted to calculated ones, so their prefactors are only typical ones. On 919 calculated states, most of them outside that fit, it misses the free energy's thermal part by 12% on average (about 13-fold in a rate at 280 °C), and by far more with bulky ligands, so it's shifted to match a like calculated state where there is one. For a bulky precursor that is bonded or reacting on an insulator's layer, that shift instead comes from fits of ours to how tightly its structure is held, made on about 4,000 calculated states. With each face left out in turn, they miss those states' thermal part by 5% on average (about threefold in a rate at 250 °C). They're less sure in the most crowded states, and at a top that is no saddle. On a conductor's layer the same fits are used, and are less sure, since they were made on insulators. They're corrected there by half of their mean miss on the clean face, for that precursor or else for others. Every site is taken to cover 0.2 nm², to match the calculated one, to ignore its neighbours and to trap each molecule that strikes it while it's empty. Desorption follows from that by detailed balance. “At once” marks a constant over kT/h, about 10¹³ s⁻¹, where this theory fails and no spread is given. A reaction's rate is how fast an unreacted site is converted for good, if that were its only reaction. A product can fall back until its by-product leaves, or until a further step uses it up, which is assumed to take a second. Only the time that a site spends unreacted is counted, so a rate can exceed that step's. A layer's group that leaves as a molecule counts as lost only once it's in the gas. An H atom that splits off an arriving molecule on a metal is assumed not to return. The rate includes the wait for a molecule, so it can't exceed the collisions, and methods that all reach that limit may still differ on the barrier. Tunnelling, other conformers and a weakly bound molecule's free gliding are left out, so the spread isn't the whole error. These are single steps on an ideal face, and not rates of growth.", "celsius": [150, 250, 350], "pressures_Pa": {"precursor": 10, "inhibitor": 100, "co-reactant": 100}}, "surfaces": {"Ru(0001)": {"is": "bare Ru(0001)", "work_function_eV": {"r²SCAN+rVV10": 5.15}}, "SiOCH": {"is": "methylated amorphous SiO₂ (a model of SiOCH), with 2.8 Si–CH₃ and 1.4 OH per nm²", "note": "This is one patch of 1.5 nm² of one glass, whose sites differ from each other and from other patches'. It has strained small rings, and hollows about 5 Å deep. Its methyls are all on top, where a real low-k film also has them inside, and often pores.", "slab's_band_edges_from_the_vacuum_eV": {"r²SCAN+rVV10": {"highest_filled": -7.73, "lowest_empty": -1.43}, "HSE06-D3(BJ)": {"highest_filled": -8.57, "lowest_empty": -1.24}}}}, "precursor_on_the_clean_surfaces": {"Ru(0001)": {"cell": "1.01 nm², 64 atoms before the gas, 3×3 k-points and 540 eV", "doubts": ["Some of these results are doubtful; see the notes after them."], "whole_molecule": {"held_by": "10 bonds between its C and the face's Ru, 3 bonds between its Ru and the face's Ru and 1 bond between its O and the face's Ru", "shortest_distances_Å": {"its C to the face's Ru": 2.0, "its Ru to the face's Ru": 2.66, "its O to the face's Ru": 2.19}, "its_most_stretched_bond": "Ru–C, by 61%", "bader_charge_of_the_bound_molecule_e": -1.39, "binding_energy_eV": {"r²SCAN+rVV10": -4.17, "rev-vdW-DF2": -3.54, "optB88-vdW": -3.2, "spread": "0.97 eV (23%)"}, "vibrations": "calculated", "desorption": {"log10_prefactor_per_second_at_250_C": 18.9, "log10_rate_constant_per_second": {"r²SCAN+rVV10": [-32.3, -22.5, -15.8], "rev-vdW-DF2": [-24.7, -16.3, -10.7], "optB88-vdW": [-20.7, -13.1, -8.0], "spread": [11.6, 9.4, 7.8]}}}, "fastest_reaction_by_r²SCAN+rVV10_at_250_C": {"equation": "Ru(tmm)(CO)₃ → C₇H₅O₃Ru* + H*, by C–H scission", "doubts": ["Its top is the highest structure on the lowest way through all that DFT's search calculated, and may be no true saddle.", "Some of these results are doubtful; see the notes after them."], "sort": "scission of one of its C–H bonds", "lengths_at_its_top_Å": {"C–H, parting": 1.57}, "bader_charge_of_the_gas's_atoms_at_its_end_e": -1.74, "barrier_eV": {"r²SCAN+rVV10": 0.26, "rev-vdW-DF2": 0.26, "optB88-vdW": 0.31, "spread": "0.05 eV (19%)"}, "top_eV": {"r²SCAN+rVV10": -3.91, "rev-vdW-DF2": -3.27, "optB88-vdW": -2.89, "spread": "1.02 eV (26%)"}, "reaction_energy_eV": {"r²SCAN+rVV10": -4.55, "rev-vdW-DF2": -3.88, "optB88-vdW": -3.49, "spread": "1.06 eV (23%)"}, "vibrations": "calculated", "log10_prefactor_per_second_at_250_C": 13.1, "notes_on_the_results": {"doubts": ["An approximate top stands in for its transition state, so its rate is rough."]}}, "log10_rate_of_the_fastest_reaction_per_site_per_second": {"r²SCAN+rVV10": [4.2, 4.2, 4.1], "rev-vdW-DF2": [4.2, 4.2, 4.1], "optB88-vdW": [4.2, 4.2, 4.1], "spread": [0.0, 0.0, 0.0]}, "other_reactions": [{"equation": "Ru(tmm)(CO)₃ → Ru(tmm)(CO)₂* + CO*", "doubts": ["Some of these results are doubtful; see the notes after them."], "r²SCAN+rVV10": {"reaction_energy_eV": -4.26}, "notes_on_the_results": {"doubts": ["At 250 °C its product mostly falls back.", "Its top has no imaginary vibration among the atoms that were moved, so it's very flat, or needs more of the face to move.", "Its reaction energy is that of a lower form of the product, to which no way was calculated."]}}], "notes_on_the_results": {"doubts": ["The bound molecule has a bond far longer than in the gas (Ru–C, by 61%), so it's only loosely called whole. Its binding, and the barriers that count from it, are those of a molecule that has already opened or partly come apart."]}}, "SiOCH": {"cell": "1.45 nm², 109 atoms before the gas, 1×1 k-points and 540 eV", "whole_molecule": {"held_by": "1 hydrogen bond between its O and the face's H", "shortest_distances_Å": {"its O to the face's H": 2.1}, "bader_charge_of_the_bound_molecule_e": 0.0, "binding_energy_eV": {"r²SCAN+rVV10": -0.62, "rev-vdW-DF2": -0.55, "optB88-vdW": -0.78, "HSE06-D3(BJ)": -0.7, "ωB97M-V": -0.64, "spread": "0.23 eV (37%)"}, "vibrations": "calculated", "desorption": {"log10_prefactor_per_second_at_250_C": 17.4, "log10_rate_constant_per_second": {"r²SCAN+rVV10": [11.4, 12.6, "at once"], "rev-vdW-DF2": [12.3, "at once", "at once"], "optB88-vdW": [9.5, 11.0, 12.0], "HSE06-D3(BJ)": [10.5, 11.8, 12.7], "ωB97M-V": [11.2, 12.4, "at once"], "spread": [2.8, null, null]}}}, "fastest_reaction_by_r²SCAN+rVV10_at_250_C": {"equation": "O–H* + Ru(tmm)(CO)₃ → O–Ru(CO)₃(tmm·H)*", "doubts": ["Some of these results are doubtful; see the notes after them."], "sort": "addition of the face's O–H to its tmm ligand and its Ru", "lengths_at_its_top_Å": {"O–H, parting": 0.99, "H–C, forming": 1.87, "Ru–O, forming": 2.7}, "bader_charge_of_the_gas's_atoms_at_its_end_e": 0.73, "barrier_eV": {"r²SCAN+rVV10": 1.07, "rev-vdW-DF2": 1.01, "optB88-vdW": 1.0, "HSE06-D3(BJ)": 1.14, "ωB97M-V": 1.27, "spread": "0.27 eV (25%)"}, "top_eV": {"r²SCAN+rVV10": 0.46, "rev-vdW-DF2": 0.47, "optB88-vdW": 0.22, "HSE06-D3(BJ)": 0.44, "ωB97M-V": 0.63, "spread": "0.41 eV (89%)"}, "reaction_energy_eV": {"r²SCAN+rVV10": -0.94, "rev-vdW-DF2": -0.77, "optB88-vdW": -1.09, "HSE06-D3(BJ)": -0.95, "ωB97M-V": -1.05, "spread": "0.32 eV (34%)"}, "vibrations": "calculated", "log10_prefactor_per_second_at_250_C": 13.0, "notes_on_the_results": {"doubts": ["By r²SCAN+rVV10 at 250 °C its product mostly falls back, so its rate rests on the assumed further step, and would be higher if that is quicker.", "Its saddle is very loose, or another motion's.", "Its reaction energy is that of a lower form of the product, to which no way was calculated."]}}, "log10_rate_of_the_fastest_reaction_per_site_per_second": {"r²SCAN+rVV10": [-6.7, -6.1, -7.2], "rev-vdW-DF2": [-6.9, -7.6, -8.6], "optB88-vdW": [-4.0, -4.6, -6.1], "HSE06-D3(BJ)": [-6.5, -6.0, -7.2], "ωB97M-V": [-8.8, -7.3, -6.6], "spread": [4.8, 3.0, 2.5]}, "other_reactions": [{"equation": "Ru(tmm)(CO)₃ → Ru(tmm)(CO)₂* + CO", "r²SCAN+rVV10": {"reaction_energy_with_the_by_product_in_the_gas_eV": 1.17}}]}}, "inhibitor_on_the_clean_surfaces": {"Ru(0001)": {"cell": "1.01 nm², 64 atoms before the gas, 3×3 k-points and 510 eV", "whole_molecule": {"held_by": "1 bond between its N and the face's Ru", "shortest_distances_Å": {"its N to the face's Ru": 2.28}, "bader_charge_of_the_bound_molecule_e": 0.07, "binding_energy_eV": {"r²SCAN+rVV10": -1.54, "rev-vdW-DF2": -1.28, "optB88-vdW": -1.32, "spread": "0.26 eV (17%)"}, "vibrations": "calculated", "desorption": {"log10_prefactor_per_second_at_250_C": 17.0, "log10_rate_constant_per_second": {"r²SCAN+rVV10": [-0.3, 3.0, 5.3], "rev-vdW-DF2": [2.8, 5.5, 7.3], "optB88-vdW": [2.3, 5.1, 7.0], "spread": [3.1, 2.5, 2.0]}}}, "fastest_reaction_by_r²SCAN+rVV10_at_250_C": {"equation": "NMe₃ → C₃H₈N* + H*, by C–H scission", "doubts": ["Some of these results are doubtful; see the notes after them."], "sort": "scission of one of its C–H bonds", "lengths_at_its_top_Å": {"C–H, parting": 1.51}, "bader_charge_of_the_gas's_atoms_at_its_end_e": -0.5, "barrier_eV": {"r²SCAN+rVV10": 0.67, "rev-vdW-DF2": 0.64, "optB88-vdW": 0.76, "spread": "0.12 eV (18%)"}, "top_eV": {"r²SCAN+rVV10": -0.87, "rev-vdW-DF2": -0.64, "optB88-vdW": -0.57, "spread": "0.30 eV (34%)"}, "reaction_energy_eV": {"r²SCAN+rVV10": -1.97, "rev-vdW-DF2": -1.65, "optB88-vdW": -1.53, "spread": "0.44 eV (22%)"}, "vibrations": "calculated", "log10_prefactor_per_second_at_250_C": 12.8, "notes_on_the_results": {"doubts": ["By r²SCAN+rVV10 at 250 °C its H could return within a second, so its rate holds only if that H is carried off.", "Its reaction energy is that of a lower form of the product, to which no way was calculated."]}}, "log10_rate_of_the_fastest_reaction_per_site_per_second": {"r²SCAN+rVV10": [5.5, 5.5, 5.4], "rev-vdW-DF2": [5.5, 5.5, 5.4], "optB88-vdW": [5.1, 5.4, 5.4], "spread": [0.4, 0.1, 0.0]}}, "SiOCH": {"cell": "1.45 nm², 109 atoms before the gas, 1×1 k-points and 540 eV", "whole_molecule": {"held_by": "1 hydrogen bond between its N and the face's H", "shortest_distances_Å": {"its N to the face's H": 1.62}, "bader_charge_of_the_bound_molecule_e": 0.09, "binding_energy_eV": {"r²SCAN+rVV10": -0.8, "rev-vdW-DF2": -0.78, "optB88-vdW": -0.92, "HSE06-D3(BJ)": -0.83, "ωB97M-V": -0.76, "spread": "0.16 eV (20%)"}, "vibrations": "calculated", "desorption": {"log10_prefactor_per_second_at_250_C": 16.2, "log10_rate_constant_per_second": {"r²SCAN+rVV10": [7.9, 9.5, 10.5], "rev-vdW-DF2": [8.1, 9.6, 10.7], "optB88-vdW": [6.4, 8.3, 9.5], "HSE06-D3(BJ)": [7.4, 9.1, 10.2], "ωB97M-V": [8.3, 9.8, 10.8], "spread": [1.9, 1.5, 1.3]}}}, "reactions": "None was found, of the sorts that are searched."}}, "inhibitor_layers": {"Ru(0001)": {"form": "a layer of C₃H₈N from NMe₃, held by C–Ru and N–Ru bonds (NMe₃ → C₃H₈N* + ½ H₂)", "molecules_in_the_cell": 5, "molecules_per_nm2": 3.2, "height_Å": 4.0, "bonds_to_the_face": {"C–Ru": {"for_each_molecule": 2.0, "mean_Å": 2.27}, "N–Ru": {"for_each_molecule": 1.0, "mean_Å": 2.25}}, "share_of_the_face_hidden_from_above": 0.82, "widest_opening_from_above_Å": 2.3, "widest_opening_with_one_missing_Å": 3.9, "energy_of_adding_the_first_eV": {"r²SCAN+rVV10": -1.31, "rev-vdW-DF2": -1.11, "optB88-vdW": -1.06, "spread": "0.25 eV (19%)"}}, "SiOCH": {"no_layer": "No layer was built, since by r²SCAN+rVV10 the whole molecule leaves within a second even at 100 °C, and no reaction that was found would leave a lasting product within an hour at 1 kPa and up to 400 °C."}}, "precursor_on_a_full_layer": {"Ru(0001)": {"cell": "1.57 nm², with 160 atoms in the slab and its layer, 2×2 k-points and a cutoff of 540 eV", "doubts": ["Some of these results are doubtful; see the notes after them."], "not_searched": ["No attack on the inhibitor was searched, since none of the usual sorts suits it and this precursor."], "whole_molecule": {"held_by": "no bond or hydrogen bond, going by distances", "shortest_distances_Å": {"its H to an inhibitor's H": 2.24}, "height_of_its_Ru_above_the_undisturbed_layer's_highest_heavy_atom_Å": 2.9, "bader_charge_of_the_bound_molecule_e": -0.04, "binding_energy_eV": {"r²SCAN+rVV10": -0.69, "rev-vdW-DF2": -0.58, "optB88-vdW": -0.79, "spread": "0.21 eV (30%)"}, "vibrations": "estimated", "desorption": {"log10_prefactor_per_second_at_250_C": 17.6, "log10_rate_constant_per_second": {"r²SCAN+rVV10": [10.6, 12.0, 12.9], "rev-vdW-DF2": [12.0, "at once", "at once"], "optB88-vdW": [9.4, 11.0, 12.0], "spread": [2.6, null, null]}}}, "fastest_reaction_by_r²SCAN+rVV10_at_250_C": {"equation": "Ru(tmm)(CO)₃ → C₇H₅O₃Ru* + H*, by C–H scission", "doubts": ["Some of these results are doubtful; see the notes after them."], "sort": "scission of one of its C–H bonds", "lengths_at_its_top_Å": {"C–H, parting": 1.53}, "barrier_eV": {"r²SCAN+rVV10": 1.22, "rev-vdW-DF2": 1.39, "optB88-vdW": 1.6, "spread": "0.38 eV (31%)"}, "top_eV": {"r²SCAN+rVV10": 0.52, "rev-vdW-DF2": 0.82, "optB88-vdW": 0.81, "spread": "0.30 eV (58%)"}, "reaction_energy_eV": {"r²SCAN+rVV10": 0.01, "rev-vdW-DF2": 0.35, "optB88-vdW": 0.35, "spread": "0.34 eV"}, "vibrations": "estimated", "log10_prefactor_per_second_at_250_C": 11.6, "notes_on_the_results": {"doubts": ["By r²SCAN+rVV10 at 250 °C its H could return within a second, so its rate holds only if that H is carried off."]}}, "log10_rate_of_the_fastest_reaction_per_site_per_second": {"r²SCAN+rVV10": [-6.5, -5.6, -5.0], "rev-vdW-DF2": [-10.0, -8.5, -7.4], "optB88-vdW": [-9.9, -8.4, -7.4], "spread": [3.5, 2.9, 2.4]}, "notes_on_the_results": {"doubts": ["The whole precursor also has a lower state between the inhibitors. In r²SCAN+rVV10 it lies at -1.79 eV from the gas, and a held structure on that way in at +0.64. The rates don't wait in it, and so may be too high where it's cool."]}}}, "precursor_on_a_layer_with_one_molecule_missing": {"Ru(0001)": {"cell": "1.57 nm², with 148 atoms in the slab and its layer, 2×2 k-points and a cutoff of 540 eV", "not_searched": ["No attack on the inhibitor was searched, since none of the usual sorts suits it and this precursor."], "whole_molecule": {"held_by": "no bond or hydrogen bond, going by distances", "shortest_distances_Å": {"its H to the face's Ru": 3.02}, "height_of_its_Ru_above_the_undisturbed_layer's_highest_heavy_atom_Å": 2.1, "bader_charge_of_the_bound_molecule_e": -0.09, "binding_energy_eV": {"r²SCAN+rVV10": -0.82, "rev-vdW-DF2": -0.66, "optB88-vdW": -0.89, "spread": "0.23 eV (28%)"}, "vibrations": "estimated", "desorption": {"log10_prefactor_per_second_at_250_C": 17.6, "log10_rate_constant_per_second": {"r²SCAN+rVV10": [9.1, 10.8, 11.8], "rev-vdW-DF2": [11.0, 12.3, "at once"], "optB88-vdW": [8.2, 10.0, 11.2], "spread": [2.8, 2.3, null]}}}, "fastest_reaction_by_r²SCAN+rVV10_at_250_C": {"doubts": ["Some of these results are doubtful; see the notes after them."], "sort": "scission of one of its C–H bonds", "reaction_energy_eV": {"r²SCAN+rVV10": -3.78, "rev-vdW-DF2": -3.15, "optB88-vdW": -2.96, "spread": "0.82 eV (22%)"}, "vibrations": "estimated", "log10_prefactor_per_second_at_250_C": 12.9, "notes_on_the_results": {"doubts": ["A constrained structure stands in for its transition state, so its rate is rough.", "Its top is a structure with the whole precursor held where its way in between the inhibitors was hardest in the learned potential. That top, and so the barrier, are those of getting in between the inhibitors, and not of the change in bonds.", "Other bonds changed too, or an inhibitor was pushed up, and the energies include that."]}}, "log10_rate_of_the_fastest_reaction_per_site_per_second": {"r²SCAN+rVV10": [3.5, 2.7, 2.2], "rev-vdW-DF2": [1.3, 0.9, 0.6], "optB88-vdW": [4.2, 3.7, 3.2], "spread": [2.9, 2.8, 2.6]}}}, "comparison": {"about": "These are calculated steps on ideal slabs, and no forecast of whether or where a film grows, even where the methods agree. A rule that we built on such steps called 22 of 50 published cases of selective deposition rightly (44%), where always saying “no selectivity” gets 25. What follows comes from the same states as the rates above. The precursor's uptake is how often an empty site gains it for at least a second. Where the bound molecule stays that long, every collision is assumed to count, less any that a calculated saddle before that state turns back. Otherwise it's the collisions times the chance of its likeliest reaction that leaves its central atom there. It has a range where a product can fall back or carry that atom off, or where the whole molecule, if it ignored its neighbours, would fill most sites but leaves within a second, as the further step that uses that state up takes a second or no time. Where r²SCAN+rVV10 has a by-product leave within that second, its calculated exit is the further step, and gives no range. By our own criterion the inhibitor stays where a lone molecule takes the layer's form within 100 s at 100 Pa, and then can't return to the gas within a second. A form that loses an H to a metal, or an acidic one to a bare metallic nitride's N or a metal's adsorbed O (whose hop to the metal is assumed), stays instead unless it's over 0.2 eV uphill in free energy, with that H adsorbed or gone as H₂ at 0.1 Pa, and always where we lack the H's energy. The layer is then taken to be complete, unless heat removes one of its molecules, or takes one over the top of a scission on a metal (other than a β hydrogen's), within a second, which may only thin it, and the precursor then has no rate. Nor has it where a form that wouldn't last crosses such a top, or loses one of two fragments other than H, sooner than it returns to the gas. Otherwise, where no form stays the surface is taken to be clean, though a few molecules may still break there, and where only another form does, whose layer wasn't calculated, the precursor has no rate. A layer is full by our own cut-off on what a further molecule gains, and a missing molecule's site is as it was before the inhibitor came. Further bonds, cross-links and reactions of a molecule's leftover ligands are left out, and only a few sorts of loss were searched. A form that has given off a by-product is assumed not to return, though on a hydroxylated oxide it might, by taking a neighbouring OH's proton.", "the_inhibitor's_fate": {"Ru(0001)": {"note": "These leave out its decomposition, which has no calculated rate.", "r²SCAN+rVV10": ["stays unless it decomposes", "stays unless it decomposes", "stays but may not fill its layer"], "rev-vdW-DF2": ["stays but may not fill its layer", "stays but may not fill its layer", "stays but may not fill its layer"], "optB88-vdW": ["stays but may not fill its layer", "stays but may not fill its layer", "stays but may not fill its layer"]}, "SiOCH": {"r²SCAN+rVV10": ["doesn't stay", "doesn't stay", "doesn't stay"], "rev-vdW-DF2": ["doesn't stay", "doesn't stay", "doesn't stay"], "optB88-vdW": ["doesn't stay", "doesn't stay", "doesn't stay"], "HSE06-D3(BJ)": ["doesn't stay", "doesn't stay", "doesn't stay"], "ωB97M-V": ["doesn't stay", "doesn't stay", "doesn't stay"]}}, "log10_of_the_precursor's_uptake_on_Ru(0001)_over_that_on_SiOCH": {"without the inhibitor": {"r²SCAN+rVV10": [11.0, 10.3, "8.9 to 11.4"], "rev-vdW-DF2": [11.2, "9.9 to 11.8", "9.0 to 12.7"], "optB88-vdW": [8.2, "7.5 to 8.8", "7.0 to 10.2"], "spread": [3.0, 3.0, 2.5]}}, "at_250_C": {"the inhibitor": "By r²SCAN+rVV10, on Ru(0001) the inhibitor stays unless it decomposes, and on SiOCH it doesn't stay. On Ru(0001) no rate is given for the layer's loss by heat or H₂. The film's own surface is like Ru(0001), so in this model further doses of the inhibitor would fare on the film as they do there.", "without the inhibitor": "By r²SCAN+rVV10, on Ru(0001) the precursor binds by 4.2 eV and stays, and is assumed to be taken up at every collision, which is an upper limit, as any barrier on its way in is left out. On Ru(0001) its bound state already has a bond far longer than in the gas, and so is partly reacted. On SiOCH the precursor is taken up by reacting (O–H* + Ru(tmm)(CO)₃ → O–Ru(CO)₃(tmm·H)*), at about 10^-6 s⁻¹. On SiOCH that reaction may have an easier way than the one that is given, so the rate may be too low. Its calculated uptake is at least tenfold faster on Ru(0001) by all 3 methods."}}, "run_times": {"about": "Measured hours of all the calculations that this pair draws on, most of which other records share. A card is a GPU.", "programs": ["dft", "dft", "PET-MAD-S 1.6.0", "simple-dftd3 1.7"], "r²SCAN+rVV10": {"core_hours": 1448.33}, "rev-vdW-DF2": {"core_hours": 211.44}, "optB88-vdW": {"core_hours": 181.77}, "HSE06-D3(BJ)": {"core_hours": 1.95, "card_hours": 0.05}, "ωB97M-V": {"core_hours": 4.73, "card_hours": 0.11}, "searches, and other runs": {"core_hours": 385.2, "card_hours": 0.16}}}